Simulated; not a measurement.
{"formula": "NbNiP", "space_group": "Pnma", "property": "Raman spectrum", "method": {"name": "harmonic modes at Γ, from force constants by perturbation theory in r²SCAN", "program": "The DFT code, with our own scripts for the modes and their symmetries", "known_error": "In our tests on 8 metals, half of 23 measured Raman lines were met within 2.1%, but three were 13 to 15% off."}, "notes": ["Only a few kinds of bond are examined in naming a mode's motion, so it may also stretch others.", "The lines' areas aren't calculated.", "The k-points can move a metal's low modes far: in our tests a denser mesh raised one by half in one metal, and made a large imaginary one real in another."], "caution": "Some of these results are doubtful; see the notes after them.", "structure": {"cell": {"a": 6.115, "b": 3.577, "c": 7.057}, "sites": [["Nb", "4c", 0.0209, 0.25, 0.1667], ["Ni", "4c", 0.1508, 0.25, 0.5684], ["P", "4c", 0.2842, 0.25, 0.8791]], "relaxed_in": "r²SCAN", "starting_structure": "a calculated one from the Materials Project"}, "values": {"lines_allowed_by_symmetry": 18, "strongest_line_cm-1": null, "strongest_line_percent_of_area": null, "strongest_line_efficiency_1e-9_per_cm_per_sr": null, "total_efficiency_1e-9_per_cm_per_sr": null, "lines": [{"frequency_cm-1": 125, "symmetry": "Ag", "kinetic_energy_and_motion": "Ni 52%, Nb 33%"}, {"frequency_cm-1": 129, "symmetry": "B1g", "kinetic_energy_and_motion": "Nb 60%, Ni 40%"}, {"frequency_cm-1": 162, "symmetry": "B2g", "kinetic_energy_and_motion": "Ni 52%, Nb 45%"}, {"frequency_cm-1": 177, "symmetry": "B3g", "kinetic_energy_and_motion": "Ni 88%"}, {"frequency_cm-1": 178, "symmetry": "B1g", "kinetic_energy_and_motion": "Ni 46%, Nb 32%, P 22%"}, {"frequency_cm-1": 189, "symmetry": "Ag", "kinetic_energy_and_motion": "Nb 70%, Ni 25%"}, {"frequency_cm-1": 196, "symmetry": "B2g", "kinetic_energy_and_motion": "Ni 80%"}, {"frequency_cm-1": 200, "symmetry": "B3g", "kinetic_energy_and_motion": "Nb 100%"}, {"frequency_cm-1": 203, "symmetry": "Ag", "kinetic_energy_and_motion": "Ni 64%, P 19%, Nb 17%"}, {"frequency_cm-1": 220, "symmetry": "Ag", "kinetic_energy_and_motion": "Nb 61%, Ni 38%"}, {"frequency_cm-1": 221, "symmetry": "B2g", "kinetic_energy_and_motion": "Nb 85%"}, {"frequency_cm-1": 237, "symmetry": "B2g", "kinetic_energy_and_motion": "Ni 51%, Nb 44%"}, {"frequency_cm-1": 338, "symmetry": "B2g", "kinetic_energy_and_motion": "P 88%; stretches Ni–P"}, {"frequency_cm-1": 342, "symmetry": "Ag", "kinetic_energy_and_motion": "P 79%; stretches Ni–P"}, {"frequency_cm-1": 357, "symmetry": "B3g", "kinetic_energy_and_motion": "P 88%; stretches Ni–P"}, {"frequency_cm-1": 372, "symmetry": "B1g", "kinetic_energy_and_motion": "P 78%; stretches Ni–P"}, {"frequency_cm-1": 376, "symmetry": "Ag", "kinetic_energy_and_motion": "P 81%; stretches Ni–P"}, {"frequency_cm-1": 408, "symmetry": "B2g", "kinetic_energy_and_motion": "P 97%; stretches Ni–P"}], "optical_modes_by_where_symmetry_allows_them": {"Raman": "6Ag + 3B1g + 6B2g + 3B3g", "infrared": "5B1u + 2B2u + 5B3u", "neither Raman nor infrared": "3Au"}}, "ground_state": {"method": "r²SCAN", "program": "dft", "energy_above_hull_meV_per_atom": 0, "magnetic_order": "none"}, "notes_on_the_results": {"notes": ["In r²SCAN the crystal has no gap, so any laser would be in resonance.", "A separate calculation of its harmonic spectrum, by frozen waves, found no imaginary mode at its own wavevectors."]}, "run_times": {"this_property": ["r²SCAN DFPT Γ-point phonons with their ground state (12 atoms, 588 k-points): 19 min on 16 vCPUs (AMD EPYC)."]}}